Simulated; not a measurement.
{"formula": "La2RhSn8", "space_group": "P4/mmm", "property": "plasma frequency and Fermi velocity", "method": {"name": "r²SCAN", "program": "The DFT code and BoltzTraP2 26.3.1", "known_error": "In our tests on 28 metals, its plasma frequencies missed the measured ones by 13% in the median and were mostly too high, most of all in the magnets Fe and FeSn, at 1.7 and 2.6 times the measured."}, "notes": ["BoltzTraP2 interpolated the bands from 9251 irreducible k-points. The sums over the Fermi surface are at 300 K, without spin–orbit coupling. The plasma frequency is Drude's, unscreened. All electrons are taken to have one mean free path λ, which isn't calculated. Correlations that make electrons heavier are left out.", "The remaining notes are on the crystal's structure and ground state.", "r²SCAN puts grey tin, the reference for Sn, about 0.1 eV per atom too far below white tin, the metal (against the real difference in Mehl et al., arXiv:2010.07168). So a metal's formation energy can be about 0.1 eV too high for each Sn atom, as our fit to measured intermetallics also finds, with a wide scatter. That changes its energy above the hull only where elemental Sn is a competing phase."], "values": {"plasma_frequency_eV": 3.63, "rms_fermi_velocity_1e5_m_per_s": 5.86, "resistivity_times_mean_free_path_1e-16_ohm_m2": 23.9, "lowest_plasma_frequency_eV": 2.88, "highest_plasma_frequency_eV": 3.96, "resistivity_times_mean_free_path_along_best_axis_1e-16_ohm_m2": 20.9, "resistivity_times_mean_free_path_along_worst_axis_1e-16_ohm_m2": 33.5}, "structure": {"cell": {"a": 4.765, "c": 12.498}, "sites": [["La", "2g", 0, 0, 0.3111], ["Rh", "1a", 0, 0, 0], ["Sn", "2e", 0, 0.5, 0.5], ["Sn", "2h", 0.5, 0.5, 0.3016], ["Sn", "4i", 0, 0.5, 0.1189]], "relaxed_in": "r²SCAN", "starting_structure": "a calculated one from the Alexandria database"}, "ground_state": {"method": "r²SCAN", "program": "dft", "energy_above_hull_meV_per_atom": 41, "magnetic_order": "none"}, "notes_on_the_results": {"notes": ["The plasma frequency is 3.96 eV in the ab plane and 2.88 along c, with a root mean square of 3.63. On their own k-mesh, these sums have 0.38 states per eV and atom at the Fermi level.", "The resistivity times λ is 20.9 × 10⁻¹⁶ Ω m² in the ab plane and 33.5 along c, with a harmonic mean of 23.9."]}, "run_times": {"this_property": ["r²SCAN single point with band energies (11 atoms, 192 k-points, bands at 40 k-points): 23 s on 4 vCPUs (AMD EPYC).", "r²SCAN single point with band energies, 17 runs (11 atoms, 192 k-points): from 11 s (bands at 84 k-points) to 84 s (bands at 1,851 k-points) on 16 vCPUs (AMD EPYC), summing to 13 min.", "BoltzTraP2, band interpolation and Boltzmann transport, 5 runs (11 atoms, 5 bands): from 2 s (40 irreducible k-points) to 11 s (1,245 irreducible k-points) on 4 vCPUs (Intel Xeon), summing to 25 s.", "BoltzTraP2, band interpolation and Boltzmann transport, 2 runs (11 atoms, 5 bands): 1.7 min (3,360 irreducible k-points) and 8.2 min (9,251 irreducible k-points) on 32 vCPUs (AMD EPYC).", "Together these used 8.8 vCPU-hours."]}}